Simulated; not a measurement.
{"formula": "CsBePO4", "space_group": "Pnma", "property": "infrared spectrum", "method": {"name": "r²SCAN, from the harmonic vibrations at Γ and the Born charges", "program": "dft", "known_error": "In our tests of r²SCAN on 200 measured infrared and Raman lines of 41 crystals, half of the frequencies were within 1.6% and nine in ten within 7%, soft ones worst, but no intensity was compared with a measurement."}, "notes": ["By symmetry, the optical modes are 13Ag + 8B1g + 13B2g + 8B3g, seen in Raman spectra alone; 12B1u + 7B2u + 12B3u, seen in infrared spectra alone; and 8Au, seen in neither.", "Only a few kinds of bond are examined in naming a mode's motion, so it may also stretch others.", "The lines are at their harmonic, transverse frequencies, and a negative one is imaginary. Stability away from Γ wasn't calculated. Intensities are areas, averaged over directions and for a mole of the formula as it's written. A relative one has the largest as 100, and is null where symmetry forbids the line. Brackets give the direction of the field that is absorbed. Only the main shares of the kinetic energy are given.", "The remaining notes are on the crystal's structure and ground state.", "The gap in r²SCAN is typically 20 to 30% too narrow, by our tests."], "caution": "Some of these results are doubtful; see the notes after them.", "values": {"infrared_active_lines": 31, "strongest_line_cm-1": 1034, "its_intensity_km_per_mol": 886, "total_intensity_km_per_mol": 5369, "highest_polar_longitudinal_frequency_cm-1": 1241, "lines": [{"frequency_cm-1": -13, "symmetry": "B2u (∥ b)", "relative_intensity": 0, "raman_active": false, "kinetic_energy": "O 99%"}, {"frequency_cm-1": 12, "symmetry": "B3g", "relative_intensity": null, "raman_active": true, "kinetic_energy": "O 99%"}, {"frequency_cm-1": 53, "symmetry": "Ag", "relative_intensity": null, "raman_active": true, "kinetic_energy": "Cs 61%, O 30%"}, {"frequency_cm-1": 61, "symmetry": "B1g", "relative_intensity": null, "raman_active": true, "kinetic_energy": "Cs 93%"}, {"frequency_cm-1": 64, "symmetry": "B3u (∥ a)", "relative_intensity": 0, "raman_active": false, "kinetic_energy": "Cs 100%"}, {"frequency_cm-1": 64, "symmetry": "Au", "relative_intensity": null, "raman_active": false, "kinetic_energy": "Cs 97%"}, {"frequency_cm-1": 67, "symmetry": "B2g", "relative_intensity": null, "raman_active": true, "kinetic_energy": "Cs 67%, O 31%"}, {"frequency_cm-1": 69, "symmetry": "B3g", "relative_intensity": null, "raman_active": true, "kinetic_energy": "Cs 98%"}, {"frequency_cm-1": 70, "symmetry": "Ag", "relative_intensity": null, "raman_active": true, "kinetic_energy": "Cs 85%"}, {"frequency_cm-1": 73, "symmetry": "Ag", "relative_intensity": null, "raman_active": true, "kinetic_energy": "Cs 52%, O 36%"}, {"frequency_cm-1": 78, "symmetry": "B2g", "relative_intensity": null, "raman_active": true, "kinetic_energy": "Cs 74%, O 25%"}, {"frequency_cm-1": 78, "symmetry": "B1u (∥ c)", "relative_intensity": 0, "raman_active": false, "kinetic_energy": "Cs 97%"}, {"frequency_cm-1": 80, "symmetry": "Au", "relative_intensity": null, "raman_active": false, "kinetic_energy": "O 77%, P 16%"}, {"frequency_cm-1": 81, "symmetry": "B2g", "relative_intensity": null, "raman_active": true, "kinetic_energy": "Cs 58%, O 39%"}, {"frequency_cm-1": 95, "symmetry": "B3u (∥ a)", "relative_intensity": 5, "raman_active": false, "kinetic_energy": "Cs 44%, O 36%, P 16%"}, {"frequency_cm-1": 99, "symmetry": "B1u (∥ c)", "relative_intensity": 4, "raman_active": false, "kinetic_energy": "Cs 44%, O 36%, P 16%"}, {"frequency_cm-1": 103, "symmetry": "B2u (∥ b)", "relative_intensity": 4, "raman_active": false, "kinetic_energy": "Cs 43%, O 37%, P 16%"}, {"frequency_cm-1": 109, "symmetry": "B1g", "relative_intensity": null, "raman_active": true, "kinetic_energy": "O 85%"}, {"frequency_cm-1": 144, "symmetry": "B3g", "relative_intensity": null, "raman_active": true, "kinetic_energy": "O 65%, P 30%"}, {"frequency_cm-1": 148, "symmetry": "B1u (∥ c)", "relative_intensity": 0, "raman_active": false, "kinetic_energy": "O 96%"}, {"frequency_cm-1": 159, "symmetry": "B1g", "relative_intensity": null, "raman_active": true, "kinetic_energy": "O 90%"}, {"frequency_cm-1": 164, "symmetry": "B3g", "relative_intensity": null, "raman_active": true, "kinetic_energy": "O 94%"}, {"frequency_cm-1": 184, "symmetry": "B1u (∥ c)", "relative_intensity": 0, "raman_active": false, "kinetic_energy": "O 67%, P 24%"}, {"frequency_cm-1": 192, "symmetry": "Ag", "relative_intensity": null, "raman_active": true, "kinetic_energy": "O 86%"}, {"frequency_cm-1": 214, "symmetry": "Au", "relative_intensity": null, "raman_active": false, "kinetic_energy": "O 89%"}, {"frequency_cm-1": 230, "symmetry": "B3u (∥ a)", "relative_intensity": 0, "raman_active": false, "kinetic_energy": "O 95%"}, {"frequency_cm-1": 239, "symmetry": "Ag", "relative_intensity": null, "raman_active": true, "kinetic_energy": "O 64%, P 30%"}, {"frequency_cm-1": 255, "symmetry": "B1g", "relative_intensity": null, "raman_active": true, "kinetic_energy": "O 85%"}, {"frequency_cm-1": 261, "symmetry": "B2g", "relative_intensity": null, "raman_active": true, "kinetic_energy": "O 71%, P 29%"}, {"frequency_cm-1": 268, "symmetry": "B2u (∥ b)", "relative_intensity": 0, "raman_active": false, "kinetic_energy": "O 99%"}, {"frequency_cm-1": 279, "symmetry": "B3u (∥ a)", "relative_intensity": 0, "raman_active": false, "kinetic_energy": "O 74%, P 25%"}, {"frequency_cm-1": 283, "symmetry": "Au", "relative_intensity": null, "raman_active": false, "kinetic_energy": "O 99%"}, {"frequency_cm-1": 323, "symmetry": "B2g", "relative_intensity": null, "raman_active": true, "kinetic_energy": "O 70%, P 29%"}, {"frequency_cm-1": 372, "symmetry": "B3u (∥ a)", "relative_intensity": 0, "raman_active": false, "kinetic_energy": "O 98%"}, {"frequency_cm-1": 395, "symmetry": "Au", "relative_intensity": null, "raman_active": false, "kinetic_energy": "O 92%"}, {"frequency_cm-1": 399, "symmetry": "B1u (∥ c)", "relative_intensity": 0, "raman_active": false, "kinetic_energy": "O 97%"}, {"frequency_cm-1": 408, "symmetry": "B2g", "relative_intensity": null, "raman_active": true, "kinetic_energy": "O 86%"}, {"frequency_cm-1": 412, "symmetry": "B2u (∥ b)", "relative_intensity": 0, "raman_active": false, "kinetic_energy": "O 97%"}, {"frequency_cm-1": 421, "symmetry": "Ag", "relative_intensity": null, "raman_active": true, "kinetic_energy": "O 92%"}, {"frequency_cm-1": 430, "symmetry": "B1g", "relative_intensity": null, "raman_active": true, "kinetic_energy": "O 72%, Be 16%"}, {"frequency_cm-1": 460, "symmetry": "B3g", "relative_intensity": null, "raman_active": true, "kinetic_energy": "O 87%"}, {"frequency_cm-1": 472, "symmetry": "Au", "relative_intensity": null, "raman_active": false, "kinetic_energy": "O 64%, P 20%, Be 16%"}, {"frequency_cm-1": 476, "symmetry": "B2g", "relative_intensity": null, "raman_active": true, "kinetic_energy": "O 45%, Be 41%"}, {"frequency_cm-1": 478, "symmetry": "Ag", "relative_intensity": null, "raman_active": true, "kinetic_energy": "O 54%, Be 36%"}, {"frequency_cm-1": 489, "symmetry": "B2u (∥ b)", "relative_intensity": 58, "raman_active": false, "kinetic_energy": "O 65%, P 18%, Be 17%"}, {"frequency_cm-1": 494, "symmetry": "Ag", "relative_intensity": null, "raman_active": true, "kinetic_energy": "O 53%, Be 27%, P 19%"}, {"frequency_cm-1": 495, "symmetry": "B1u (∥ c)", "relative_intensity": 61, "raman_active": false, "kinetic_energy": "O 58%, Be 26%, P 15%"}, {"frequency_cm-1": 495, "symmetry": "B3u (∥ a)", "relative_intensity": 24, "raman_active": false, "kinetic_energy": "O 45%, Be 35%, P 20%"}, {"frequency_cm-1": 498, "symmetry": "B1g", "relative_intensity": null, "raman_active": true, "kinetic_energy": "O 82%"}, {"frequency_cm-1": 501, "symmetry": "B3g", "relative_intensity": null, "raman_active": true, "kinetic_energy": "O 75%"}, {"frequency_cm-1": 545, "symmetry": "B2g", "relative_intensity": null, "raman_active": true, "kinetic_energy": "O 60%, P 25%"}, {"frequency_cm-1": 612, "symmetry": "B3u (∥ a)", "relative_intensity": 19, "raman_active": false, "kinetic_energy": "O 64%, P 32%"}, {"frequency_cm-1": 615, "symmetry": "B1u (∥ c)", "relative_intensity": 0, "raman_active": false, "kinetic_energy": "O 63%, P 28%"}, {"frequency_cm-1": 665, "symmetry": "B2g", "relative_intensity": null, "raman_active": true, "kinetic_energy": "Be 71%, O 19%", "motion": "stretches Be–O"}, {"frequency_cm-1": 683, "symmetry": "B3u (∥ a)", "relative_intensity": 33, "raman_active": false, "kinetic_energy": "Be 80%, O 20%", "motion": "stretches Be–O"}, {"frequency_cm-1": 691, "symmetry": "Ag", "relative_intensity": null, "raman_active": true, "kinetic_energy": "Be 65%, O 19%, P 15%", "motion": "stretches Be–O"}, {"frequency_cm-1": 694, "symmetry": "B1u (∥ c)", "relative_intensity": 3, "raman_active": false, "kinetic_energy": "Be 63%, O 21%, P 16%", "motion": "stretches Be–O"}, {"frequency_cm-1": 701, "symmetry": "B1u (∥ c)", "relative_intensity": 28, "raman_active": false, "kinetic_energy": "Be 76%", "motion": "stretches Be–O"}, {"frequency_cm-1": 710, "symmetry": "B3u (∥ a)", "relative_intensity": 5, "raman_active": false, "kinetic_energy": "Be 57%, O 24%, P 19%", "motion": "stretches Be–O"}, {"frequency_cm-1": 710, "symmetry": "B1g", "relative_intensity": null, "raman_active": true, "kinetic_energy": "Be 70%, O 20%", "motion": "stretches Be–O"}, {"frequency_cm-1": 715, "symmetry": "Au", "relative_intensity": null, "raman_active": false, "kinetic_energy": "Be 71%, O 19%", "motion": "stretches Be–O"}, {"frequency_cm-1": 716, "symmetry": "B3g", "relative_intensity": null, "raman_active": true, "kinetic_energy": "Be 71%, O 18%", "motion": "stretches Be–O"}, {"frequency_cm-1": 719, "symmetry": "B2u (∥ b)", "relative_intensity": 39, "raman_active": false, "kinetic_energy": "Be 72%, O 16%", "motion": "stretches Be–O"}, {"frequency_cm-1": 781, "symmetry": "Ag", "relative_intensity": null, "raman_active": true, "kinetic_energy": "Be 58%, O 28%", "motion": "stretches Be–O"}, {"frequency_cm-1": 797, "symmetry": "B2g", "relative_intensity": null, "raman_active": true, "kinetic_energy": "Be 56%, O 34%", "motion": "stretches Be–O"}, {"frequency_cm-1": 1034, "symmetry": "B2u (∥ b)", "relative_intensity": 100, "raman_active": false, "kinetic_energy": "O 59%, P 41%", "motion": "stretches P–O"}, {"frequency_cm-1": 1035, "symmetry": "B3g", "relative_intensity": null, "raman_active": true, "kinetic_energy": "O 59%, P 41%", "motion": "stretches P–O"}, {"frequency_cm-1": 1036, "symmetry": "B1g", "relative_intensity": null, "raman_active": true, "kinetic_energy": "O 59%, P 40%", "motion": "stretches P–O"}, {"frequency_cm-1": 1036, "symmetry": "Au", "relative_intensity": null, "raman_active": false, "kinetic_energy": "O 59%, P 41%", "motion": "stretches P–O"}, {"frequency_cm-1": 1042, "symmetry": "Ag", "relative_intensity": null, "raman_active": true, "kinetic_energy": "O 75%, P 24%", "motion": "stretches P–O"}, {"frequency_cm-1": 1051, "symmetry": "B1u (∥ c)", "relative_intensity": 80, "raman_active": false, "kinetic_energy": "O 67%, P 30%", "motion": "stretches P–O"}, {"frequency_cm-1": 1069, "symmetry": "B2g", "relative_intensity": null, "raman_active": true, "kinetic_energy": "O 84%", "motion": "stretches P–O and Be–O"}, {"frequency_cm-1": 1073, "symmetry": "B3u (∥ a)", "relative_intensity": 27, "raman_active": false, "kinetic_energy": "O 78%, P 15%", "motion": "stretches P–O and Be–O"}, {"frequency_cm-1": 1092, "symmetry": "Ag", "relative_intensity": null, "raman_active": true, "kinetic_energy": "O 77%, P 23%", "motion": "stretches P–O"}, {"frequency_cm-1": 1098, "symmetry": "B1u (∥ c)", "relative_intensity": 29, "raman_active": false, "kinetic_energy": "O 85%", "motion": "stretches P–O and Be–O"}, {"frequency_cm-1": 1104, "symmetry": "B3u (∥ a)", "relative_intensity": 62, "raman_active": false, "kinetic_energy": "O 71%, P 23%", "motion": "stretches P–O"}, {"frequency_cm-1": 1114, "symmetry": "Ag", "relative_intensity": null, "raman_active": true, "kinetic_energy": "O 72%, P 28%", "motion": "stretches P–O"}, {"frequency_cm-1": 1114, "symmetry": "B2g", "relative_intensity": null, "raman_active": true, "kinetic_energy": "O 70%, P 28%", "motion": "stretches P–O"}, {"frequency_cm-1": 1196, "symmetry": "B2g", "relative_intensity": null, "raman_active": true, "kinetic_energy": "O 66%, P 34%", "motion": "stretches P–O"}, {"frequency_cm-1": 1200, "symmetry": "B1u (∥ c)", "relative_intensity": 0, "raman_active": false, "kinetic_energy": "O 68%, P 31%", "motion": "stretches P–O"}, {"frequency_cm-1": 1205, "symmetry": "B3u (∥ a)", "relative_intensity": 21, "raman_active": false, "kinetic_energy": "O 69%, P 31%", "motion": "stretches P–O"}]}, "structure": {"cell": {"a": 8.682, "b": 5.152, "c": 8.885}, "sites": [["Cs", "4c", 0.0069, 0.25, 0.1992], ["Be", "4c", 0.3243, 0.25, 0.911], ["P", "4c", 0.1841, 0.25, 0.583], ["O", "4c", 0.0093, 0.25, 0.5972], ["O", "4c", 0.2572, 0.25, 0.7394], ["O", "8d", 0.2394, 0.0077, 0.4973]], "relaxed_in": "r²SCAN", "starting_structure": "a measured one from the Crystallography Open Database"}, "ground_state": {"method": "r²SCAN", "program": "dft", "energy_above_hull_meV_per_atom": 0, "magnetic_order": "none"}, "notes_on_the_results": {"notes": ["The second strongest line, at 1051 cm⁻¹, is 80% as strong as the strongest, so a small error could make them change places.", "The Born charges, as means over directions and each element's atoms, are 1.38 for Cs, 2.17 for Be, 3.49 for P and −1.76 for O. A line's dipole needn't follow from the mean Born charges, since their principal values run from −2.98 to −1.10 for O.", "The lowest vibration at Γ, at 13i cm⁻¹, is too near zero to tell whether the crystal would distort."]}, "run_times": {"this_property": ["r²SCAN DFPT Γ-point phonons, permittivity and Born charges with their ground state (28 atoms, 24 k-points, further k-points of its own for the field's response): 50 s on 16 vCPUs (AMD EPYC)."]}}